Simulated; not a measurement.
{"formula": "Sr4TaVO8", "space_group": "Cmmm", "property": "relaxed structure and formation energy", "method": {"name": "r²SCAN+U (U = 1 eV on V)", "program": "dft", "known_error": "On oxides and halides with a U in our tests, it missed measured formation enthalpies by 0.03 eV per atom and volumes by 1% on average. Its competing phases and elements may have used any of our builds. Put on one zero, their energies agreed within 0.13 meV per atom in nine of ten, but about one magnetic run in fifty ended in another state."}, "notes": ["The values with spin–orbit coupling rest on a further run, with no atom moved and the spins started along c. All the others leave it out.", "The hull is built from a list of measured and predicted phases of these elements, in the same method. Most of those were relaxed by a learned potential and then loosely by DFT, which in a few left the potential's cell as it was.", "The energies of the metals with a U, and of O₂, F₂ and Cl₂, each have a shift that is fitted to measured formation enthalpies.", "A label such as Sr1 counts that element's sites, in the structure's order.", "The formation energy is relative to fcc Sr (ferromagnetic in r²SCAN, unlike the real metal; the moments lower that metal by about 8 meV per Sr atom), bcc Ta, V's fitted energy and O₂'s fitted energy.", "Our list of phases has no other structure of this formula, so none was compared.", "Its gap is called direct or indirect in the zone of the magnetic cell, which is twice as large as the crystal's primitive cell and folds its bands.", "In our tests on oxides, the gap in r²SCAN with a U missed measured ones by 0.5 eV on average, and was about as often too wide as too narrow.", "r²SCAN+U can choose the wrong magnetic order, or give one to a crystal that really has none."], "caution": "Some of these results are doubtful; see the notes after them.", "structure": {"cell": {"a": 5.613, "b": 12.602, "c": 5.574}, "sites": [["Sr", "4i", 0, 0.3561, 0], ["Sr", "4j", 0, 0.1475, 0.5], ["Ta", "2a", 0, 0, 0], ["V", "2c", 0.5, 0, 0.5], ["O", "4i", 0, 0.1603, 0], ["O", "4j", 0, 0.34, 0.5], ["O", "8o", 0.2475, 0, 0.2474]], "relaxed_in": "r²SCAN+U (U = 1 eV on V)", "before_relaxation": {"source": "a guess, made by putting other elements into another crystal's structure, and relaxing or resizing it with learned potentials", "space_group": "Cmmm", "cell": {"a": 5.604, "b": 12.576, "c": 5.599}, "sites": [["Sr", "4i", 0, 0.3558, 0], ["Sr", "4j", 0, 0.147, 0.5], ["Ta", "2a", 0, 0, 0], ["V", "2c", 0.5, 0, 0.5], ["O", "4i", 0, 0.1605, 0], ["O", "4j", 0, 0.3402, 0.5], ["O", "8o", 0.2481, 0, 0.2476]]}}, "values": {"formation_energy_eV_per_atom": -3.202, "energy_above_hull_meV_per_atom": 0, "band_gap_eV": 1.27, "gap_is_direct": false, "least_direct_gap_eV": 1.37, "density_g_per_cm3": 5.98, "volume_Å3_per_atom": 14.08, "magnetic_order": "antiferromagnetic", "kind_of_order_is_decided_in_this_method": true, "net_moment_μB_per_formula_unit": 0.0, "formation_energy_with_spin_orbit_eV_per_atom": -3.202, "band_gap_with_spin_orbit_eV": 1.27, "dimensions_of_bonding": 3, "is_polar": false, "nearest_neighbours_Å": {"Ta–O": 1.96, "V–O": 2.0, "Sr–O": 2.43}, "neighbours": {"Sr1 and Sr2": "9 O at 2.43 to 2.81 Å", "Ta": "6 O (4 at 1.96 and 2 at 2.02 Å) [TaO₆ octahedron]", "V": "6 O (4 at 2.00 and 2 at 2.02 Å) [VO₆ octahedron]", "O1": "1 Ta at 2.02 Å and 5 Sr (1 at 2.47, 2 at 2.79 and 2 at 2.81 Å)", "O2": "1 V at 2.02 Å and 5 Sr (1 at 2.43, 2 at 2.79 and 2 at 2.81 Å)", "O3": "1 Ta at 1.96 Å, 1 V at 2.00 Å (Ta–O–V 180°) and 4 Sr (2 at 2.68 and 2 at 2.71 Å)"}, "shortest_distances_of_other_pairs_Å": {"Sr–V": 3.32, "Sr–Ta": 3.34, "Sr–Sr": 3.63, "Ta–V": 3.96}, "lowest_mixture_of_other_formulas": [{"formula": "Sr2TaVO6", "space_group": "I4/m", "share_of_atoms": 0.714, "formation_energy_eV_per_atom": -3.248, "structure_is_from": "the Materials Project"}, {"formula": "SrO", "space_group": "Fm-3m", "share_of_atoms": 0.286, "formation_energy_eV_per_atom": -3.05, "structure_is_from": "the Materials Project"}], "energy_above_that_mixture_meV_per_atom": -11}, "notes_on_the_results": {"notes": ["A learned potential took the relaxation's first steps, and DFT finished it. Its relaxation looked for no distortion of lower symmetry, except any that an order of spins or orbitals brings. A separate calculation of its harmonic phonons, in the same method, gave an imaginary mode. That may mean that the crystal would distort at 0 K, but in a metal or a magnet it can also be only an error of that calculation. These values are for the structure as given.", "Through its 9 O, Sr1 shares faces with 5 Sr, 2 Ta and 2 V, edges with 4 Sr, and corners with 8 Sr and 1 Ta. Through its 9 O, Sr2 shares faces with 5 Sr, 2 Ta and 2 V, edges with 4 Sr, and corners with 8 Sr and 1 V. Through its 6 O, Ta shares faces with 8 Sr, and corners with 2 Sr and 4 V. Through its 6 O, V shares faces with 8 Sr, and corners with 2 Sr and 4 Ta.", "The relaxed crystal is itself among the listed phases, one built by analogy with a form of Sr₄FeTaO₈.", "Occupations of the d shells' natural orbitals, out of 1 for each spin, with U = 1 eV on V: V, majority 0.97, 0.96, 0.27, 0.23, 0.16 and minority 0.24, 0.20, 0.12, 0.09 × 2.", "The electrons with a U may settle in several states, and this is the lowest that a search found in this cell."]}, "run_times": {"relaxation_and_ground_state": ["The learned potential PET-OMat, first guess at the structure, which DFT may not use (14 atoms): 8 s on 4 vCPUs (Intel Xeon).", "r²SCAN+U single point, 13 runs: from 6 s (14 atoms, 36 k-points, light settings) to 19 s (28 atoms, 24 k-points, spin-polarised, light settings) on 4 vCPUs (AMD EPYC), summing to 3.0 min.", "r²SCAN+U single point, 3 runs (spin-polarised): from 15 s (28 atoms, 24 k-points, light settings) to 35 s (28 atoms, 120 k-points) on 16 vCPUs (AMD EPYC), summing to 65 s.", "r²SCAN+U search for the lowest filling of the orbitals, 2 runs (spin-polarised, light settings): 16 s (28 atoms, 12 k-points) and 2.2 min (14 atoms, 3×3×3 k-mesh) on 4 vCPUs (AMD EPYC).", "r²SCAN+U relaxation, 2 runs (spin-polarised): 12 s (14 atoms, 48 k-points, 6 steps) and 22 s (28 atoms, 24 k-points, 5 steps) on 16 vCPUs (AMD EPYC).", "r²SCAN+U single point with band energies, 3 runs (28 atoms, spin-polarised): from 20 s (18 k-points, bands at 12 k-points) to 47 s (120 k-points, bands at 31 k-points) on 16 vCPUs (AMD EPYC), summing to 1.7 min.", "r²SCAN+U+SOC single point with band energies (28 atoms, 18 k-points, bands at 12 k-points): 2.4 min on 16 vCPUs (AMD EPYC).", "Together these used 1.9 vCPU-hours."]}}